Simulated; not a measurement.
{"material": "amorphous Zr₀.₇Ta₀.₃O₂.₁₅ on GaN", "family": "amorphous insulators on GaN and silicon carbide", "design": {"channel": "GaN", "host": "Zr", "guest": "Ta", "share": 0.3, "nitrogen": 0}, "what": "band alignment of amorphous Zr₀.₇Ta₀.₃O₂.₁₅ on GaN(0001)", "method": "The line-up is the mean of 10 stacks in r²SCAN, and the insulator's edges are the median of 6 vibrating cells in dielectric-dependent PBE0. All were quenched with the learned potential PET-MAD. The channel's edges are HSE06's, with spin–orbit coupling. The code is our DFT code, but for the channel's lattice and spin–orbit shift and the permittivity, which are VASP's. The interfaces are abrupt, with no interlayer. A stack has a gap if r²SCAN gives it over 0.3 eV at its one k-point. The others are averaged in, and the barriers are unsound if they are the majority. The optical permittivity is from r²SCAN in VASP.", "check_against_measurements": {"summary": "Barriers for holes were compared with 18 photoemission values from three groups, mostly of simple oxides on GaN. A change of insulator within one group's values was 0.63 eV off, against 1.03 eV for predicting no change, but among the metal oxides alone it was hardly better than predicting no change. Barriers for electrons failed the same check (1.6 eV off, no better than no change), and oxynitrides, the interface's own dipole and the other properties are unchecked.", "properties": {"barrier for holes": {"bar": "missed, with an error in a change of 0.63 eV, where 0.5 was allowed and predicting no change gives 1.03", "least_change_taken_as_resolved": "0.65 eV"}}, "failed": {"barrier for electrons": "an error in a change of 1.63 eV, against a bar of 0.50 and 1.60 for predicting no change"}}, "known_limit": "Against 12 measured cases on GaN and SiC, ten of this method's conduction edges were within about 0.8 eV, as often high as low. MgO's was about 3 eV too low, and that of an oxide of Al and Ti 1.5 eV too high. So a change in the barrier for electrons between insulators was no better than predicting none.", "caveats": ["By our own rule, a cell is partly crystallised if its cations' strongest Bragg peak is over half a perfect crystal's. Glassy ones have 0.15 to 0.4 of it, and some lie between.", "The hybrid's gaps of these glasses can miss those of real films by about 2 eV either way. Silica's is 9.9 eV against a measured 8.9 (Afanas'ev and Stesmans, 2000), and MgO's barriers on GaN are 2.3 eV for holes and 0.1 for electrons, against a measured 1.2 and 2.8 (Supardan and colleagues, 2019)."], "against_photoemission": "This very pair wasn't compared. In the check's ZrO₂ on GaN, the insulator's conduction edge over the channel's valence edge is 0.32 eV below one group's measured value, and the barrier for holes is 0.75 eV above one group's measured value. This design may miss by another amount.", "percent_of_stacks_with_a_gap": 100.0, "channel_gap_ev": 3.154, "values": {"electron_barrier_ev": 1.433, "hole_barrier_ev": 1.031, "insulator_gap_ev": 5.618, "density_g_cm3": 5.855, "optical_permittivity": 4.236}, "standard_errors_of_sampling": {"electron_barrier_ev": 0.097, "hole_barrier_ev": 0.093, "insulator_gap_ev": 0.048, "density_g_cm3": 0.082, "optical_permittivity": 0.07}, "partly_crystallised_but_counted_with_the_rest": {"stacks": "0 of 10", "cells_of_the_glass": "0 of 6"}, "definitions": "The barrier for holes is the channel's valence edge less the insulator's, and that for electrons is the insulator's conduction edge less the channel's. By our own rule, the glass's valence edge passes over one filled level for every 20 anions, which in oxides usually puts it 0.2 to 0.7 eV under the highest, and with nitrogen can put it further. Its conduction edge passes over up to as many empty levels that are spread over fewer than ten atoms.", "run_times": ["r²SCAN and HSE06 on the channel's crystal in our DFT code (4 atoms): 11 s on 16 vCPUs (Intel Xeon).", "melt, quench and vibrations of the glass with PET-MAD, 6 runs (104 atoms): 2,234 to 3,612 s each on 4 vCPUs (AMD EPYC).", "r²SCAN relaxation of the glass in our DFT code, 6 runs (104 atoms): 154 to 640 s each on 16 vCPUs (AMD EPYC, Intel Xeon).", "levels of the glass in our DFT code, once with HSE06 and twice with dielectric-dependent PBE0, 6 runs (104 atoms): 223 to 588 s each on 16 vCPUs (AMD EPYC, Intel Xeon).", "melt and quench of the insulator on the channel with PET-MAD, 10 runs (281 atoms): 701 to 3,771 s each on 16 vCPUs (AMD EPYC, Intel Xeon).", "r²SCAN relaxation of the stack in our DFT code, 10 runs (371 atoms): 381 to 808 s each on 16 vCPUs (Intel Xeon)."]}